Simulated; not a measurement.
{"formula": "NbO2", "space_group": "I4_1/a", "property": "dielectric response", "method": {"name": "r²SCAN perturbation theory, at 0 K", "program": "dft", "known_error": "In our tests against measurements, in r²SCAN, electronic permittivities over 5, in transition metals' compounds, were typically 16% too high (12 crystals), and static ones from 20 to 40 were 16% off (20, mostly measured at room temperature)."}, "notes": ["In our tests on crystals that have gaps under 1.5 eV and no Pb or Bi, the electronic permittivity was up to 40% off.", "The indices and the reflectance, at normal incidence, hold well below the gap and above the vibrations, and the polarisability is by Clausius and Mossotti's relation. A single permittivity is a mean over directions, and the single index and the reflectance follow from the mean electronic permittivity. The principal indices are listed lowest first, and the birefringence is their spread.", "Tensors have x along a and y in the plane of a and b, and a Born tensor is that of the atom at its site's listed position, with a row for each direction of the field. An element's sites are numbered in the structure's order.", "The listed frequencies are harmonic, at Γ and transverse, with each degenerate set given once. Stability away from Γ wasn't calculated."], "structure": {"origin_choice": 2, "cell": {"a": 13.728, "c": 5.99}, "sites": [["Nb", "16f", 0.1139, 0.1244, 0.4736], ["Nb", "16f", 0.1251, 0.3845, 0.2206], ["O", "16f", 0.0127, 0.3742, 0.9897], ["O", "16f", 0.0259, 0.3757, 0.5032], ["O", "16f", 0.1251, 0.0129, 0.2572], ["O", "16f", 0.125, 0.0238, 0.7486]], "relaxed_in": "r²SCAN", "starting_structure": "a measured one from the Crystallography Open Database"}, "values": {"static_permittivity": 30.9, "electronic_permittivity": 9.74, "ionic_permittivity": 21.2, "refractive_index": 3.12, "principal_refractive_indices": [3.096, 3.132, 3.132], "birefringence": 0.036, "reflectance_below_the_gap": 0.265, "electronic_polarisability_Å3_per_formula_unit": 6.27, "static_permittivity_tensor": [[35.6, 0, 0], [0, 35.6, 0], [0, 0, 21.7]], "electronic_permittivity_tensor": [[9.81, 0, 0], [0, 9.81, 0], [0, 0, 9.59]], "born_charges_e": [{"site": "Nb1", "mean": 5.65, "tensor": [[7.83, 0.01, -0.21], [0.08, 4.09, -0.15], [-0.1, 0.08, 5.03]]}, {"site": "Nb2", "mean": 4.57, "tensor": [[2.96, 0.06, 0.3], [0.02, 7.83, 0.34], [0.08, 0.18, 2.93]]}, {"site": "O1", "mean": -2.09, "tensor": [[-4.26, -0.09, -1.63], [0.01, -1.38, 0.13], [0.12, -0.01, -0.64]]}, {"site": "O2", "mean": -2.91, "tensor": [[-4.15, 0.06, 0.27], [-0.08, -1.16, -0.09], [-1.41, 0.2, -3.42]]}, {"site": "O3", "mean": -2.23, "tensor": [[-1.37, 0.02, -0.14], [-0.08, -4.55, 1.53], [0.01, -0.22, -0.76]]}, {"site": "O4", "mean": -3.0, "tensor": [[-1.18, -0.07, 0.08], [0.03, -4.66, -0.28], [-0.17, 1.19, -3.14]]}], "infrared_active_frequencies_cm-1": [99, 109, 146, 167, 178, 205, 219, 222, 224, 236, 261, 275, 285, 296, 307, 308, 324, 346, 355, 376, 387, 408, 428, 434, 453, 459, 563, 563, 580, 616, 693, 700, 750, 761], "permittivity_that_each_adds": [0.28, 0.14, 5.37, 0.03, 0.01, 0.06, 0.0, 4.57, 0.0, 2.2, 0.13, 1.15, 0.07, 0.11, 2.82, 0.03, 0.33, 0.04, 0.05, 0.0, 0.08, 0.01, 0.02, 0.05, 0.0, 0.04, 0.0, 2.86, 0.31, 0.08, 0.14, 0.15, 0.01, 0.03], "other_optical_frequencies_cm-1": [72, 73, 95, 98, 100, 117, 121, 124, 127, 148, 150, 171, 172, 174, 176, 197, 210, 211, 218, 219, 222, 228, 230, 243, 244, 245, 264, 273, 274, 279, 285, 316, 318, 321, 321, 327, 348, 353, 355, 370, 371, 371, 379, 386, 407, 408, 414, 424, 429, 438, 446, 450, 452, 459, 460, 461, 555, 557, 563, 565, 570, 587, 602, 610, 635, 693, 693, 705, 706, 766, 773, 777], "highest_polar_longitudinal_frequency_cm-1": 767}, "measured": ["Measured: electronic permittivity 7.4 (low-temperature tetragonal, along c, 298 K, IR reflectance oscillator fit).", "Measured: static permittivity 17.5 (low-temperature tetragonal, along c, 298 K, IR reflectance oscillator fit)."], "ground_state": {"method": "r²SCAN", "program": "dft", "energy_above_hull_meV_per_atom": 0, "magnetic_order": "none"}, "notes_on_the_results": {"notes": ["Of the 21.2 that the ions add to the mean permittivity, 5.37 comes from the vibration at 146 cm⁻¹ (kinetic energy 68% Nb and 32% O), 4.57 from that at 222 cm⁻¹ (80% O and 20% Nb) and 2.86 from that at 563 cm⁻¹ (93% O). The lowest vibration that adds 0.1 or more is at 99 cm⁻¹ (87% Nb and 13% O), and adds 0.28. The polar vibrations' mean frequency, weighted by what each adds and taken over inverse squares, is 207 cm⁻¹.", "The lowest optical vibration's kinetic energy is 88% Nb and 12% O, and the highest one's 99% O.", "The structure's symmetry forbids piezoelectricity.", "The remaining notes are on the crystal's structure and ground state.", "At its size, the gap in r²SCAN is typically 20 to 40% too narrow, by our tests, and can be under half the real one."]}, "run_times": {"this_property": ["r²SCAN DFPT Γ-point phonons, permittivity and Born charges with their ground state (48 atoms, 81 k-points, 160-point k-mesh for the field's response in a reduced basis): 36 min on 32 vCPUs (AMD EPYC)."]}}